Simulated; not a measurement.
{"series": "Core levels after adsorption of compounds of Mo on bare bixbyite In₂O₃(111)", "what_changes": "the ligands", "about": "These values are gathered from the members' own records, and the series may have further members that aren't given here. A pair of members is compared in the methods that have both. The methods disagree on it if two put it in opposite orders, each by more than any stated margin, and it's otherwise too close to tell if one is within that margin. Signs are counted likewise. A percentage is null where the mean size is within the margin. Agreement between methods doesn't show that they're right.", "quantities": [{"quantity": "Mo 3d5/2 binding energy from the clean face's vacuum level, in eV", "methods_and_checks": ["Plane-wave PAW DFT in VASP 6.6.1, as the difference of total energies with and without a core hole, corrected on a surface for the hole's periodic images. Each functional takes the same structure, which r²SCAN+rVV10 in our DFT code relaxed, mostly from a learned potential's proposal. Each element's binding energies are tied to one measured line, so the functionals' agreement on their size shows little, and it's their changes between members that test them. The runs have a frozen core, and on our test molecules r²SCAN's 2p shifts of Al, Si, P and S were on average 6 to 7% larger than all-electron PySCF's, by up to 0.6 eV, and some metals' were off by as large a share or more. A small shift whose initial- and final-state parts nearly cancel can be off by a larger one. A member with unlike atoms of an element gives the sort that its note names. Unless the quantity names an element, that atom can be of another element from one member to the next, as the one that binds comes first. Outside metals each face has its own zero, its vacuum level, so a change of binding energy between faces includes that of their potentials, and spectra wouldn't show it as it stands. Members can differ in their site and coverage, and their own records have the known errors."], "members": [{"member": "MoO2Cl2", "note": "3d5/2 of Mo in MoO2Cl2, bonded to 2 O and 2 Cl, and to O of the surface; its own record has a doubt; its sort is unchecked against measurements. Its energy was slow to settle, probably as electrons drifted into a level that the hole pulls down, so every functional's value may include some or all of that transfer.", "r²SCAN": 237.61, "HSE06": 238.5, "PBEsol": 237.12}, {"member": "MoF6", "note": "3d5/2 of Mo in MoF6, bonded to 6 F, and to O of the surface; its own record has a doubt; its sort is unchecked against measurements. Its energy was slow to settle, probably as electrons drifted into a level that the hole pulls down, so every functional's value may include some or all of that transfer.", "r²SCAN": 239.1, "HSE06": 240.22, "PBEsol": 238.52}], "agreement": {"margin": 0.1, "all methods": {"on_each_member's_sign": {"agree": 2, "disagree": 0}, "on_each_pair's_order": {"agree": 1, "disagree": 0}}, "HSE06 against r²SCAN": {"on_each_member's_sign": {"agree": 2, "disagree": 0}, "on_each_pair's_order": {"agree": 1, "disagree": 0}, "mean_difference": 1.0, "mean_absolute_difference_as_percent_of_the_mean_size": 0.4, "mean_absolute_difference_in_changes_between_members_as_percent_of_their_mean_size": 15.4}, "PBEsol against r²SCAN": {"on_each_member's_sign": {"agree": 2, "disagree": 0}, "on_each_pair's_order": {"agree": 1, "disagree": 0}, "mean_difference": -0.535, "mean_absolute_difference_as_percent_of_the_mean_size": 0.2, "mean_absolute_difference_in_changes_between_members_as_percent_of_their_mean_size": 6.0}}}, {"quantity": "shift of the named atom's line from the free molecule's, in eV", "methods_and_checks": ["Plane-wave PAW DFT in VASP 6.6.1, as the difference of total energies with and without a core hole, corrected on a surface for the hole's periodic images. Each functional takes the same structure, which r²SCAN+rVV10 in our DFT code relaxed, mostly from a learned potential's proposal. Each element's binding energies are tied to one measured line, so the functionals' agreement on their size shows little, and it's their changes between members that test them. The runs have a frozen core, and on our test molecules r²SCAN's 2p shifts of Al, Si, P and S were on average 6 to 7% larger than all-electron PySCF's, by up to 0.6 eV, and some metals' were off by as large a share or more. A small shift whose initial- and final-state parts nearly cancel can be off by a larger one. A member with unlike atoms of an element gives the sort that its note names. Unless the quantity names an element, that atom can be of another element from one member to the next, as the one that binds comes first. Outside metals each face has its own zero, its vacuum level, so a change of binding energy between faces includes that of their potentials, and spectra wouldn't show it as it stands. Members can differ in their site and coverage, and their own records have the known errors."], "members": [{"member": "MoO2Cl2", "note": "3d5/2 of Mo in MoO2Cl2, bonded to 2 O and 2 Cl, and to O of the surface; counted from free MoO2Cl2's Mo bonded to 2 O and 2 Cl; its own record has a doubt; its sort is unchecked against measurements. Its energy was slow to settle, probably as electrons drifted into a level that the hole pulls down, so every functional's value may include some or all of that transfer.", "r²SCAN": -2.0, "HSE06": -1.77, "PBEsol": -2.02}, {"member": "MoF6", "note": "3d5/2 of Mo in MoF6, bonded to 6 F, and to O of the surface; counted from free MoF6's Mo bonded to 6 F; its own record has a doubt; its sort is unchecked against measurements. Its energy was slow to settle, probably as electrons drifted into a level that the hole pulls down, so every functional's value may include some or all of that transfer.", "r²SCAN": -4.57, "HSE06": -4.61, "PBEsol": -4.39}], "agreement": {"margin": 0.1, "all methods": {"on_each_member's_sign": {"agree": 2, "disagree": 0}, "on_each_pair's_order": {"agree": 1, "disagree": 0}}, "HSE06 against r²SCAN": {"on_each_member's_sign": {"agree": 2, "disagree": 0}, "on_each_pair's_order": {"agree": 1, "disagree": 0}, "mean_difference": 0.095, "mean_absolute_difference_as_percent_of_the_mean_size": 4.1, "mean_absolute_difference_in_changes_between_members_as_percent_of_their_mean_size": 10.5}, "PBEsol against r²SCAN": {"on_each_member's_sign": {"agree": 2, "disagree": 0}, "on_each_pair's_order": {"agree": 1, "disagree": 0}, "mean_difference": 0.08, "mean_absolute_difference_as_percent_of_the_mean_size": 3.0, "mean_absolute_difference_in_changes_between_members_as_percent_of_their_mean_size": 7.8}}}, {"quantity": "shift from the substrate's own line, of a surface atom that the species has changed, in eV", "methods_and_checks": ["Plane-wave PAW DFT in VASP 6.6.1, as the difference of total energies with and without a core hole, corrected on a surface for the hole's periodic images. Each functional takes the same structure, which r²SCAN+rVV10 in our DFT code relaxed, mostly from a learned potential's proposal. Each element's binding energies are tied to one measured line, so the functionals' agreement on their size shows little, and it's their changes between members that test them. The runs have a frozen core, and on our test molecules r²SCAN's 2p shifts of Al, Si, P and S were on average 6 to 7% larger than all-electron PySCF's, by up to 0.6 eV, and some metals' were off by as large a share or more. A small shift whose initial- and final-state parts nearly cancel can be off by a larger one. A member with unlike atoms of an element gives the sort that its note names. Unless the quantity names an element, that atom can be of another element from one member to the next, as the one that binds comes first. Outside metals each face has its own zero, its vacuum level, so a change of binding energy between faces includes that of their potentials, and spectra wouldn't show it as it stands. Members can differ in their site and coverage, and their own records have the known errors."], "members": [{"member": "MoO2Cl2", "note": "3d5/2 of surface In bonded to 5 O, and to O of the species; its sort is unchecked against measurements", "r²SCAN": 0.53, "HSE06": 0.55, "PBEsol": 0.48}, {"member": "MoF6", "note": "3d5/2 of surface In bonded to 5 O, and to F of the species; its own record has a doubt; its sort is unchecked against measurements", "r²SCAN": 0.14, "HSE06": 0.16, "PBEsol": 0.12}], "agreement": {"margin": 0.1, "all methods": {"on_each_member's_sign": {"agree": 2, "disagree": 0}, "on_each_pair's_order": {"agree": 1, "disagree": 0}}, "HSE06 against r²SCAN": {"on_each_member's_sign": {"agree": 2, "disagree": 0}, "on_each_pair's_order": {"agree": 1, "disagree": 0}, "mean_difference": 0.02, "mean_absolute_difference_as_percent_of_the_mean_size": 6.0, "mean_absolute_difference_in_changes_between_members_as_percent_of_their_mean_size": 0.0}, "PBEsol against r²SCAN": {"on_each_member's_sign": {"agree": 2, "disagree": 0}, "on_each_pair's_order": {"agree": 1, "disagree": 0}, "mean_difference": -0.035, "mean_absolute_difference_as_percent_of_the_mean_size": 10.4, "mean_absolute_difference_in_changes_between_members_as_percent_of_their_mean_size": 7.7}}}]}